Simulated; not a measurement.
{"material": "amorphous Si₀.₇Ti₀.₃O₂ on SiGe₃", "family": "amorphous insulators on silicon, germanium and other cubic channels", "design": {"channel": "SiGe3", "host": "Si", "guest": "Ti", "share": 0.3, "nitrogen": 0}, "what": "one cell of amorphous Si₀.₇Ti₀.₃O₂", "formula": "Ti11O74Si26", "method": "Quenched from the melt with the learned potential PET-MAD, which also gave the vibrations, and relaxed with its cell in r²SCAN (our DFT code). The gap with vibrations is from one snapshot, so its difference from the gap at rest is noisy. A gap is at Γ. It passes over one filled level for every 20 anions, and up to as many empty ones that are spread over fewer than ten atoms. The optical permittivity is from r²SCAN in VASP.", "check_against_measurements": {"summary": "This method failed its check, against internal photoemission from one group on 12 channels and photoemission from seven groups on silicon. Between channels, a change in the insulator's conduction edge over the channel's valence edge was 0.68 eV off (root mean square), where 0.5 was allowed and predicting no change gives 0.70. A change of insulator was 0.69 eV off for electrons, against 0.64, and 0.87 for holes, against 0.92. Without silica, both were about twice as far off as predicting no change. Against internal photoemission, the conduction edges of insulators other than silica lay 0.5 eV too low on silicon, on average, and 0.5 eV too high on germanium. Barriers for holes were 0.7 eV too high on average, and Al₂O₃'s and HfO₂'s on silicon 0.9 to 2.3 eV too high. Nine of the alloy channels weren't compared, SiGe among them. The channel's gap, which the barrier for electrons subtracts, is unchecked, as are the density, the permittivity and the bonds.", "properties": {}}, "caveats": ["By our own rule, a cell is partly crystallised if its cations' strongest Bragg peak is over half a perfect crystal's. Glassy ones have 0.15 to 0.4 of it, and some lie between.", "The hybrid's gaps of these glasses can miss those of real films by about 2 eV either way. Silica's is 9.9 eV against a measured 8.9 (Afanas'ev and Stesmans, 2000)."], "quench_ps": 14.4, "partly_crystallised": false, "density_g_cm3": 2.348, "optical_permittivity_zz": 2.491, "gap_ev": {"r2scan": 3.81, "hse06": 5.134, "dielectric_dependent_pbe0": 7.501, "dielectric_dependent_pbe0_with_vibrations": 7.442}, "cations": {"Si": {"anions_around": 4.0, "median_bond_angstrom": 1.623}, "Ti": {"anions_around": 5.0, "median_bond_angstrom": 1.847}}, "largest_force_left_ev_angstrom": 0.044, "structure_from_learned_potential": {"lattice_angstrom": [[12.032, 0.0, 0.0], [0.0, 12.032, 0.0], [0.0, 0.0, 12.032]], "sites_fractional": [["Ti", 0.8479, 0.8653, 0.787], ["O", 0.1807, 0.2732, 0.7186], ["O", 0.9471, 0.7826, 0.488], ["Si", 0.8803, 0.9646, 0.151], ["Si", 0.8256, 0.0513, 0.5917], ["Ti", 0.0168, 0.8969, 0.9296], ["O", 0.798, 0.6802, 0.2719], ["Si", 0.2819, 0.9194, 0.9647], ["Si", 0.5729, 0.5287, 0.4656], ["O", 0.3824, 0.4713, 0.2734], ["Si", 0.9264, 0.6756, 0.5626], ["O", 0.3305, 0.7936, 0.983], ["O", 0.6704, 0.5201, 0.5625], ["Si", 0.6745, 0.8336, 0.0963], ["Si", 0.31, 0.2971, 0.7549], ["Si", 0.3696, 0.5165, 0.6296], ["O", 0.5626, 0.0268, 0.7948], ["O", 0.4015, 0.8466, 0.1894], ["Si", 0.4767, 0.7183, 0.6928], ["O", 0.4512, 0.5188, 0.5241], ["O", 0.7593, 0.7346, 0.0588], ["O", 0.2448, 0.5565, 0.5985], ["O", 0.2652, 0.9794, 0.0857], ["Si", 0.8537, 0.2899, 0.7024], ["O", 0.8933, 0.5652, 0.4937], ["O", 0.6196, 0.8049, 0.2151], ["Si", 0.1175, 0.5377, 0.6329], ["O", 0.2878, 0.0095, 0.3025], ["O", 0.7092, 0.54, 0.1269], ["O", 0.3656, 0.3938, 0.6834], ["O", 0.7365, 0.863, 0.4239], ["O", 0.5202, 0.8792, 0.4356], ["O", 0.5912, 0.6457, 0.4049], ["O", 0.6275, 0.4482, 0.9441], ["Ti", 0.5278, 0.181, 0.1161], ["Ti", 0.3939, 0.1487, 0.3582], ["O", 0.0399, 0.2869, 0.2213], ["O", 0.4187, 0.6005, 0.7228], ["O", 0.2063, 0.2755, 0.0761], ["O", 0.8184, 0.6886, 0.646], ["Si", 0.764, 0.1458, 0.2366], ["O", 0.3207, 0.9679, 0.5102], ["O", 0.8664, 0.3657, 0.5907], ["O", 0.8283, 0.2375, 0.312], ["Ti", 0.4131, 0.731, 0.0914], ["Si", 0.7345, 0.4438, 0.8609], ["O", 0.1658, 0.92, 0.9003], ["O", 0.475, 0.7981, 0.7989], ["O", 0.6685, 0.2046, 0.1625], ["O", 0.3079, 0.6392, 0.1533], ["Si", 0.1151, 0.3555, 0.1351], ["O", 0.7066, 0.8422, 0.8344], ["O", 0.5476, 0.4088, 0.1442], ["Si", 0.3008, 0.508, 0.1731], ["O", 0.9118, 0.9802, 0.8647], ["O", 0.9075, 0.0423, 0.4837], ["Ti", 0.4689, 0.1086, 0.8758], ["O", 0.3123, 0.2237, 0.4357], ["O", 0.697, 0.0522, 0.5567], ["O", 0.8664, 0.3856, 0.1588], ["O", 0.5671, 0.85, 0.0153], ["O", 0.4476, 0.0667, 0.1855], ["O", 0.175, 0.4609, 0.1945], ["Si", 0.3141, 0.3243, 0.0091], ["O", 0.4162, 0.2402, 0.0058], ["O", 0.0417, 0.6484, 0.6297], ["O", 0.9417, 0.399, 0.3766], ["O", 0.7053, 0.054, 0.3126], ["O", 0.3019, 0.8085, 0.3983], ["Si", 0.9178, 0.3254, 0.2685], ["Si", 0.7988, 0.6386, 0.1449], ["Si", 0.2378, 0.9299, 0.4066], ["Ti", 0.571, 0.8905, 0.864], ["O", 0.9792, 0.9185, 0.0733], ["O", 0.8462, 0.1619, 0.6672], ["Si", 0.3528, 0.9704, 0.1868], ["Ti", 0.0991, 0.3536, 0.8175], ["O", 0.7242, 0.5476, 0.7763], ["Si", 0.9121, 0.4584, 0.0551], ["O", 0.4082, 0.7735, 0.5924], ["Si", 0.494, 0.3947, 0.2689], ["O", 0.8448, 0.45, 0.9398], ["O", 0.4615, 0.2642, 0.2605], ["O", 0.3783, 0.9918, 0.9041], ["Si", 0.3998, 0.8541, 0.4862], ["O", 0.9166, 0.5857, 0.0998], ["O", 0.5146, 0.6142, 0.0564], ["Si", 0.9385, 0.4391, 0.5028], ["O", 0.5669, 0.105, 0.9948], ["O", 0.3937, 0.1984, 0.7744], ["O", 0.5155, 0.1007, 0.4331], ["O", 0.1062, 0.9341, 0.4095], ["O", 0.5743, 0.4295, 0.3718], ["O", 0.1108, 0.4886, 0.7612], ["O", 0.7566, 0.9387, 0.1017], ["Ti", 0.6281, 0.0008, 0.4332], ["O", 0.9098, 0.9119, 0.2718], ["O", 0.8534, 0.937, 0.6571], ["O", 0.0642, 0.4449, 0.5516], ["Si", 0.5959, 0.5071, 0.0642], ["Ti", 0.9518, 0.915, 0.4147], ["Si", 0.7055, 0.6104, 0.6588], ["O", 0.3398, 0.4455, 0.0582], ["O", 0.0382, 0.4042, 0.0279], ["O", 0.2671, 0.3455, 0.8817], ["O", 0.965, 0.3056, 0.7808], ["O", 0.9592, 0.7812, 0.8515], ["O", 0.7515, 0.334, 0.7815], ["O", 0.6054, 0.6987, 0.6603], ["O", 0.8689, 0.0984, 0.163], ["Ti", 0.681, 0.7548, 0.3446]]}, "structure_after_r2scan": {"lattice_angstrom": [[11.798, 0.073, 0.132], [0.073, 12.223, -0.122], [0.132, -0.122, 11.972]], "sites_fractional": [["Ti", 0.8446, 0.8752, 0.7817], ["O", 0.184, 0.2812, 0.719], ["O", 0.946, 0.7732, 0.4822], ["Si", 0.881, 0.9585, 0.1484], ["Si", 0.8192, 0.0537, 0.5857], ["Ti", 0.019, 0.9026, 0.9188], ["O", 0.8081, 0.6802, 0.2675], ["Si", 0.2826, 0.9207, 0.9677], ["Si", 0.5769, 0.531, 0.4677], ["O", 0.3772, 0.4734, 0.2755], ["Si", 0.9271, 0.6709, 0.5592], ["O", 0.3258, 0.795, 0.9863], ["O", 0.673, 0.5187, 0.5649], ["Si", 0.6745, 0.8293, 0.0983], ["Si", 0.3152, 0.301, 0.7544], ["Si", 0.3725, 0.5182, 0.638], ["O", 0.5641, 0.0272, 0.7912], ["O", 0.4, 0.8503, 0.192], ["Si", 0.4723, 0.7192, 0.6997], ["O", 0.4533, 0.5275, 0.5295], ["O", 0.7641, 0.7333, 0.0564], ["O", 0.2449, 0.5519, 0.6079], ["O", 0.2583, 0.979, 0.0905], ["Si", 0.852, 0.2886, 0.6986], ["O", 0.8956, 0.5595, 0.492], ["O", 0.6235, 0.8021, 0.2209], ["Si", 0.1143, 0.5343, 0.6383], ["O", 0.2834, 0.0079, 0.3117], ["O", 0.7152, 0.5424, 0.1229], ["O", 0.3771, 0.3958, 0.6871], ["O", 0.7458, 0.8667, 0.4212], ["O", 0.52, 0.8791, 0.4459], ["O", 0.6018, 0.6452, 0.4089], ["O", 0.6248, 0.4517, 0.9439], ["Ti", 0.5286, 0.1749, 0.1135], ["Ti", 0.3871, 0.1558, 0.3545], ["O", 0.0438, 0.2824, 0.2133], ["O", 0.4142, 0.6043, 0.7332], ["O", 0.2201, 0.2769, 0.0764], ["O", 0.8166, 0.6881, 0.6437], ["Si", 0.7651, 0.143, 0.2349], ["O", 0.3101, 0.9609, 0.5224], ["O", 0.8657, 0.3627, 0.588], ["O", 0.8278, 0.238, 0.3059], ["Ti", 0.409, 0.7329, 0.0942], ["Si", 0.7345, 0.4436, 0.8595], ["O", 0.1714, 0.928, 0.8942], ["O", 0.4716, 0.804, 0.8036], ["O", 0.6707, 0.2005, 0.1573], ["O", 0.3038, 0.6413, 0.1568], ["Si", 0.1196, 0.3536, 0.1299], ["O", 0.7038, 0.8496, 0.8386], ["O", 0.5516, 0.4166, 0.1483], ["Si", 0.2989, 0.5117, 0.1734], ["O", 0.9104, 0.9869, 0.8599], ["O", 0.8995, 0.041, 0.4739], ["Ti", 0.47, 0.1094, 0.8726], ["O", 0.3007, 0.2265, 0.4361], ["O", 0.6868, 0.055, 0.5563], ["O", 0.871, 0.3883, 0.1584], ["O", 0.5638, 0.8444, 0.0212], ["O", 0.4378, 0.0708, 0.1863], ["O", 0.1708, 0.4624, 0.1889], ["Si", 0.3251, 0.3305, 0.0065], ["O", 0.4311, 0.2471, 0.0008], ["O", 0.0406, 0.6454, 0.6299], ["O", 0.9473, 0.3923, 0.3757], ["O", 0.7022, 0.056, 0.3116], ["O", 0.3025, 0.8081, 0.4008], ["Si", 0.9203, 0.3235, 0.2651], ["Si", 0.8065, 0.6384, 0.139], ["Si", 0.2323, 0.9263, 0.414], ["Ti", 0.5641, 0.8965, 0.8722], ["O", 0.9799, 0.9122, 0.0644], ["O", 0.8424, 0.1625, 0.662], ["Si", 0.3466, 0.9714, 0.1915], ["Ti", 0.0948, 0.3558, 0.8211], ["O", 0.7304, 0.5468, 0.7774], ["Si", 0.9156, 0.4548, 0.0508], ["O", 0.4042, 0.771, 0.5983], ["Si", 0.4924, 0.3979, 0.2703], ["O", 0.8469, 0.4444, 0.9369], ["O", 0.4612, 0.2686, 0.2598], ["O", 0.3862, 0.9898, 0.912], ["Si", 0.3955, 0.852, 0.4943], ["O", 0.9254, 0.582, 0.0908], ["O", 0.5162, 0.6191, 0.061], ["Si", 0.9412, 0.435, 0.5022], ["O", 0.5669, 0.0917, 0.9953], ["O", 0.3941, 0.1975, 0.7722], ["O", 0.504, 0.0974, 0.4304], ["O", 0.0983, 0.9281, 0.414], ["O", 0.5731, 0.4315, 0.3737], ["O", 0.1005, 0.4894, 0.7675], ["O", 0.7545, 0.9349, 0.1017], ["Ti", 0.6208, 0.0015, 0.4323], ["O", 0.9122, 0.9037, 0.2658], ["O", 0.8488, 0.9413, 0.6497], ["O", 0.0664, 0.4413, 0.5547], ["Si", 0.597, 0.5116, 0.0664], ["Ti", 0.9392, 0.9068, 0.4132], ["Si", 0.7063, 0.6086, 0.6618], ["O", 0.3467, 0.4503, 0.0578], ["O", 0.0436, 0.3958, 0.0188], ["O", 0.2734, 0.3501, 0.8821], ["O", 0.9639, 0.302, 0.7778], ["O", 0.9603, 0.7916, 0.8376], ["O", 0.7465, 0.334, 0.7791], ["O", 0.6035, 0.6955, 0.668], ["O", 0.8724, 0.0905, 0.162], ["Ti", 0.6911, 0.7531, 0.3465]]}, "run_times": ["r²SCAN and HSE06 on the channel's crystal in our DFT code (8 atoms): 227 s on 16 vCPUs (AMD EPYC).", "melt, quench and vibrations of the glass with PET-MAD, 6 runs (111 atoms): 951 to 2,157 s each on 4 vCPUs (AMD EPYC, Intel Xeon).", "r²SCAN relaxation of the glass in our DFT code, 6 runs (111 atoms): 108 to 285 s each on 16 vCPUs (AMD EPYC).", "levels of the glass in our DFT code, once with HSE06 and twice with dielectric-dependent PBE0, 6 runs (111 atoms): 272 to 908 s each on 16 vCPUs (AMD EPYC, Intel Xeon).", "melt and quench of the insulator on the channel with PET-MAD, 10 runs (236 atoms): 783 to 1,520 s each on 16 vCPUs (AMD EPYC, Intel Xeon).", "r²SCAN relaxation of the stack in our DFT code, 10 runs (236 atoms): 188 to 574 s each on 16 vCPUs (AMD EPYC, Intel Xeon)."]}